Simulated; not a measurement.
{"formula": "VCo5", "space_group": "Cmmm", "property": "electric field gradients and quadrupole couplings", "method": {"name": "r²SCAN", "program": "dft", "known_error": "In our tests on 74 crystals, none a known magnet or with a U, 83 quadrupole couplings lay typically 10% from the measured ones, but small ones can be far off, and in four salts with nearly degenerate d orbitals Fe's Mössbauer splittings were mostly 1.6 to 3 times too large."}, "notes": ["The gradients are for atoms at rest. Vzz is the tensor's principal value of largest size. A coupling is the size of eQVzz/h, for the isotope's tabulated quadrupole moment Q (Stone, IAEA, INDC(NDS)-0833, 2021). A site's number counts its element's sites in the structure's order.", "The gradients are those of the magnetic state, whose order, uneven filling of the orbitals or slight distortion can give a site a gradient or an asymmetry that the structure's symmetry forbids. Where it makes a site's atoms differ, the largest is given. An NQR line leaves out the hyperfine field of that order, which would split it.", "The remaining notes are on the crystal's structure and ground state.", "r²SCAN puts the magnetic metals Cr, Fe and Co too low in energy beside many of their compounds, so one that has been made can seem unstable, most of all where that element is among its competing phases.", "r²SCAN can give a metal moments that are too large, or that the real one lacks, and can choose the wrong order."], "caution": "Some of these results are doubtful; see the notes after them.", "values": {"sites": {"V": {"Vzz_1e21_V_per_m2": -0.5, "asymmetry": 0.31, "Vzz_axis": "along b", "isotope": "51V", "quadrupole_coupling_size_MHz": 0.629, "highest_NQR_line_MHz": 0.133}, "Co1": {"Vzz_1e21_V_per_m2": -3.99, "asymmetry": 0.01, "isotope": "59Co", "quadrupole_coupling_size_MHz": 40.5, "highest_NQR_line_MHz": 8.68}, "Co2": {"Vzz_1e21_V_per_m2": 0.57, "asymmetry": 0.95, "isotope": "59Co", "quadrupole_coupling_size_MHz": 5.76, "highest_NQR_line_MHz": 1.12}, "Co3": {"Vzz_1e21_V_per_m2": 0.12, "asymmetry": 0.44, "isotope": "59Co", "quadrupole_coupling_size_MHz": 1.25, "highest_NQR_line_MHz": 0.263}}}, "structure": {"cell": {"a": 3.508, "b": 10.745, "c": 3.515}, "sites": [["V", "2a", 0, 0, 0], ["Co", "2c", 0.5, 0, 0.5], ["Co", "4i", 0, 0.3319, 0], ["Co", "4j", 0, 0.1697, 0.5]], "relaxed_in": "r²SCAN", "starting_structure": "a calculated one from the Alexandria database"}, "ground_state": {"method": "r²SCAN", "program": "dft", "energy_above_hull_meV_per_atom": 55, "magnetic_order": "ferrimagnetic"}, "notes_on_the_results": {"notes": ["By Löwdin's projections, V's d orbitals hold 3.98 electrons, and dxy + dx²−y² − (dxz + dyz)/2 − dz² is −0.02, with z along the axis of Vzz. These counts move charge from anions to cations, so they compare only between sites with like neighbours, and to about 0.03 electron. A positive imbalance makes Vzz more positive, but uneven p orbitals, which aren't counted, often outweigh it.", "At Co1, Co2 and Co3, a coarser mesh of k-points may change the gradient by up to a quarter, or by 0.04 × 10²¹ V/m² where it is small.", "Where the asymmetry is near 1, Vzz's sign and axis say little."]}, "run_times": {"this_property": ["r²SCAN single point with electric field gradients, 2 runs (6 atoms, spin-polarised): 82 s (2,808 k-points) and 1.7 min (6,048 k-points) on 16 vCPUs (AMD EPYC).", "r²SCAN single point (6 atoms, 1,344 k-points, spin-polarised): 1.8 min on 4 vCPUs (AMD EPYC).", "Together these used 57 vCPU-minutes."]}}